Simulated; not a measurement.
{"formula": "RbAsP2O8", "space_group": "P-3", "property": "Bader charges", "method": {"name": "r²SCAN, with Bader's analysis of the density", "program": "our DFT code", "known_error": "In our tests on over 100 crystals, our DFT code's and VASP's mean charges of an element differed by 0.01 e in the median, and by about 0.3 e at most, in perchlorates, where our DFT code's match a calculation with all the electrons."}, "notes": ["Sites are numbered by element in the order of the structure's list, and are given only where an element's atoms differ by 0.05 e or more.", "A Bader charge is not an oxidation state: in a salt it's usually smaller, and in an alloy it also counts how the atoms share the space.", "Our own script averages the atoms' charges, and gives any maximum of the density on a bond between two like atoms of a non-metal or metalloid to those atoms.", "The remaining notes are on the crystal's structure and ground state.", "The gap in r²SCAN is typically 20 to 30% too narrow, by our tests."], "structure": {"cell": {"a": 4.644, "c": 8.786}, "sites": [["Rb", "1a", 0, 0, 0], ["As", "1b", 0, 0, 0.5], ["P", "2d", "1/3", "2/3", 0.3134], ["O", "2d", "1/3", "2/3", 0.1452], ["O", "6g", 0.0425, 0.3338, 0.3776]], "relaxed_in": "r²SCAN", "starting_structure": "a calculated one from the Open Quantum Materials Database"}, "values": {"mean_charges_e": {"Rb": 0.91, "As": 3.06, "P": 3.88, "O": -1.47}, "charges_of_unlike_sites_e": {"O1": -1.54, "O2": -1.44}, "mean_basin_volumes_Å3": {"Rb": 27.3, "As": 5.5, "P": 2.8, "O": 15.0}}, "ground_state": {"method": "r²SCAN", "program": "our DFT code", "energy_above_hull_meV_per_atom": 0, "magnetic_order": "none"}, "notes_on_the_results": {"notes": ["The basins leave out 3% of the cell, where the density is under 0.001 electrons per bohr³."]}, "run_times": {"this_property": ["Our DFT code, r²SCAN single point with Bader charges (12 atoms, 288 k-points): 22 s on 4 vCPUs (Intel Xeon)."]}}